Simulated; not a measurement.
{"formula": "LiErS2", "space_group": "R-3m", "property": "infrared spectrum", "method": {"name": "r²SCAN, from the harmonic vibrations at Γ and the Born charges", "program": "our DFT code", "known_error": "In our tests of r²SCAN on 200 measured infrared and Raman lines of 41 crystals, half of the frequencies were within 1.6% and nine in ten within 7%, soft ones worst, but no intensity was compared with a measurement; none of those tests used our PAW files with 4f in the core."}, "notes": ["By symmetry, the optical modes are A1g + Eg, seen in Raman spectra alone; and 2A2u + 2Eu, seen in infrared spectra alone.", "Only a few kinds of bond are examined in naming a mode's motion, so it may also stretch others.", "The lines are at their harmonic, transverse frequencies. Stability away from Γ wasn't calculated. Intensities are areas, averaged over directions and for a mole of the formula as it's written. A relative one has the largest as 100, and is null where symmetry forbids the line. Brackets give the direction of the field that is absorbed. Only the main shares of the kinetic energy are given.", "The remaining notes are on the crystal's structure and ground state.", "Er is calculated as trivalent, with its 4f electrons held in the core, so their moment and levels are left out. Its PAW file is pslibrary's, regenerated with an added f projector that was set by agreement with VASP.", "The gap in r²SCAN is usually too narrow, but the 4f levels that are left out, above all Pr's and Tb's, can really lie inside a wide gap, and make the real one narrower still."], "caution": "The crystal's structure or ground state is in some doubt; see the notes after the results.", "structure": {"cell": {"a": 3.865, "c": 18.463}, "sites": [["Li", "3a", 0, 0, 0], ["Er", "3b", 0, 0, 0.5], ["S", "6c", 0, 0, 0.2493]], "relaxed_in": "r²SCAN", "starting_structure": "a calculated one from the Materials Project"}, "values": {"infrared_active_lines": 4, "strongest_line_cm-1": 186, "its_intensity_km_per_mol": 1468, "total_intensity_km_per_mol": 2145, "highest_polar_longitudinal_frequency_cm-1": 365, "lines": [{"frequency_cm-1": 143, "symmetry": "Eu (⊥ c)", "relative_intensity": 1, "raman_active": false, "kinetic_energy": "Li 78%"}, {"frequency_cm-1": 186, "symmetry": "Eu (⊥ c)", "relative_intensity": 100, "raman_active": false, "kinetic_energy": "S 64%, Li 19%, Er 17%", "motion": "stretches Er–S"}, {"frequency_cm-1": 196, "symmetry": "A2u (∥ c)", "relative_intensity": 42, "raman_active": false, "kinetic_energy": "S 54%, Li 34%"}, {"frequency_cm-1": 222, "symmetry": "Eg", "relative_intensity": null, "raman_active": true, "kinetic_energy": "S 100%", "motion": "stretches Er–S"}, {"frequency_cm-1": 292, "symmetry": "A1g", "relative_intensity": null, "raman_active": true, "kinetic_energy": "S 100%", "motion": "stretches Er–S"}, {"frequency_cm-1": 293, "symmetry": "A2u (∥ c)", "relative_intensity": 3, "raman_active": false, "kinetic_energy": "Li 63%, S 19%, Er 18%"}]}, "ground_state": {"method": "r²SCAN", "program": "our DFT code", "energy_above_hull_meV_per_atom": 0, "magnetic_order_without_4f_moments": "none"}, "notes_on_the_results": {"notes": ["The Born charges, as means over directions and each element's atoms, are 1.36 for Li, 3.55 for Er and −2.45 for S. A line's dipole needn't follow from the mean Born charges, since their principal values run from 2.35 to 4.15 for Er.", "The remaining notes are on the crystal's structure and ground state.", "Only estimates put some other structures of this formula higher, so one may still be lower. They rest partly on a stored DFT result in VASP's r²SCAN, shifted by a fit to the scale of our DFT code's r²SCAN, and partly on a structure that a learned potential relaxed, and DFT didn't."]}, "run_times": {"this_property": ["Our DFT code, r²SCAN DFPT Γ-point phonons, permittivity and Born charges with their ground state (4 atoms, 108 k-points, 864-point k-mesh for the field's response in a reduced basis, 1,176-point k-mesh for the sum of the electric susceptibility): 65 s on 4 vCPUs (AMD EPYC)."]}}